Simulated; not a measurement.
{"formula": "RbCu3F6", "space_group": "C2", "property": "relaxed structure and formation energy", "method": {"name": "r²SCAN", "program": "dft", "known_error": "On oxides and halides in our tests, it missed measured formation enthalpies by 0.07 eV per atom and volumes by 1% on average. Its competing phases and elements may have used any of our builds. Put on one zero, their energies agreed within 0.13 meV per atom in nine of ten, but about one magnetic run in fifty ended in another state."}, "notes": ["DFT took every step of the relaxation. No distortion of lower symmetry was looked for, except any that an order of spins or orbitals brings, so the crystal may be unstable against one.", "The hull is built from a list of measured and predicted phases of these elements, in the same method. Most of those were relaxed by a learned potential and then loosely by DFT, which in a few left the potential's cell as it was.", "In our tests the cohesive energies of 22 transition metals missed by 0.4 eV per atom on average, and a compound carries its elements' errors in proportion.", "A label such as Cu1 counts that element's sites, in the structure's order.", "The formation energy is relative to bcc Rb, fcc Cu and F₂ molecules.", "Our list of phases has no other structure of this formula, so none was compared.", "Without a U, r²SCAN can turn an insulating oxide or halide with moments into a metal.", "r²SCAN can give a metal moments that are too large, or that the real one lacks, and can choose the wrong order."], "caution": "Some of these results are doubtful; see the notes after them.", "structure": {"cell": {"a": 9.362, "b": 6.389, "c": 5.927, "beta": 126.34}, "sites": [["Rb", "2a", 0, 0, 0], ["Cu", "2b", 0, 0.3339, 0.5], ["Cu", "4c", 0.2444, 0.5085, 0.2427], ["F", "2a", 0, 0.5793, 0], ["F", "2b", 0, 0.9473, 0.5], ["F", "4c", 0.1849, 0.3285, 0.4439], ["F", "4c", 0.1951, 0.2638, 0.8963]], "relaxed_in": "r²SCAN", "before_relaxation": {"source": "a calculated one from the Alexandria database", "space_group": "P1", "cell": {"a": 5.645, "b": 5.662, "c": 5.798, "alpha": 61.7, "beta": 67.89, "gamma": 63.75}, "sites": [["Rb", "1a", 0, 0, 0], ["Cu", "1a", 0.2376, 0.2212, 0.2894], ["Cu", "1a", 0.5657, 0.5045, 0.3758], ["Cu", "1a", 0.7277, 0.7689, 0.772], ["F", "1a", 0.0438, 0.956, 0.5105], ["F", "1a", 0.4277, 0.4941, 0.1118], ["F", "1a", 0.4738, 0.133, 0.5768], ["F", "1a", 0.5242, 0.9099, 0.1116], ["F", "1a", 0.7571, 0.5354, 0.5718], ["F", "1a", 0.9742, 0.4768, 0.0214]]}}, "values": {"formation_energy_eV_per_atom": -1.927, "energy_above_hull_meV_per_atom": 87, "cohesive_energy_eV_per_atom": 3.7, "band_gap_eV": 0.0, "states_at_fermi_level_per_eV_per_atom": 0.26, "unenhanced_sommerfeld_coefficient_mJ_per_K2_per_mol_of_atoms": 0.61, "density_g_per_cm3": 4.54, "volume_Å3_per_atom": 14.28, "magnetic_order": "ferromagnetic", "kind_of_order_is_decided_in_this_method": true, "net_moment_μB_per_formula_unit": 2.0, "dimensions_of_bonding": 3, "is_polar": true, "nearest_neighbours_Å": {"Cu–F": 1.9, "Rb–F": 2.69}, "neighbours": {"Rb": "11 F at 2.69 to 3.04 Å", "Cu1": "5 F (2 at 1.95, 2 at 1.99 and 1 at 2.47 Å)", "Cu2": "6 F (4 at 1.90 to 2.05 and 2 at 2.40 to 2.57 Å) [CuF₆ octahedron, uneven bonds, angles 69 to 99°]", "F1": "2 Cu at 1.90 Å (152° apart) and 1 Rb at 2.69 Å", "F2, F3 and F4": "3 Cu (2 at 1.95 to 2.05 and 1 at 2.40 to 2.57 Å, the nearest two 89 to 157° apart) and 2 Rb at 2.81 to 3.04 Å"}, "shortest_distances_of_other_pairs_Å": {"Cu–Cu": 2.84, "Rb–Cu": 3.45}, "lowest_mixture_of_other_formulas": [{"formula": "RbCuF3", "space_group": "I4/mcm", "share_of_atoms": 0.5, "formation_energy_eV_per_atom": -2.38, "structure_is_from": "the Materials Project"}, {"formula": "CuF2", "space_group": "P2_1/c", "share_of_atoms": 0.45, "formation_energy_eV_per_atom": -1.833, "structure_is_from": "the Materials Project"}, {"formula": "Cu", "share_of_atoms": 0.05}], "energy_above_that_mixture_meV_per_atom": 87}, "notes_on_the_results": {"notes": ["The states at the Fermi level are averaged over about 0.1 eV. Its bands overlap so little that this average may be what gives it most of them, so they and the Sommerfeld coefficient are only rough.", "The crystal's relaxation began in space group P1 with 10 atoms in the primitive cell, and ended within 0.03 Å of the higher symmetry of space group C2.", "Through its 5 F, Cu1 shares faces with 2 Cu, and corners with 4 Cu (Cu–F–Cu 116 to 134°). Through its 6 F, Cu2 shares a face with 1 Cu, and corners with 8 Cu (Cu–F–Cu 116 to 157°). That count leaves out Rb.", "Started from a learned potential's guess instead, DFT relaxes the crystal into another form, which isn't clearly lower.", "It has no gap, as the valence and conduction bands overlap, by at least 0.06 eV."]}, "run_times": {"relaxation_and_ground_state": ["The learned potential PET-MAD, first guess at the structure, which DFT may not use (10 atoms): 20 s on 4 vCPUs (AMD EPYC).", "r²SCAN single point, 4 runs (10 atoms): from 20 s (4×4×4 k-mesh, spin-polarised) to 30 s (210 k-points, light settings) on 4 vCPUs (Intel Xeon), summing to 1.7 min.", "r²SCAN single point, 49 runs (spin-polarised): from 10 s (10 atoms, 210 k-points, light settings) to 1.8 min (10 atoms, 704 k-points) on 16 vCPUs, summing to 24 min.", "r²SCAN relaxation, 9 runs (spin-polarised): from 35 s (10 atoms, 5×5×5 k-mesh, 5 steps) to 3.3 min (10 atoms, 7×7×7 k-mesh, 13 steps) on 16 vCPUs (Intel Xeon), summing to 16 min.", "r²SCAN single point with band energies, 4 runs (10 atoms, 900 k-points, spin-polarised): from 1.8 min (bands at 7 k-points) to 2.1 min (bands at 775 k-points) on 16 vCPUs (Intel Xeon), summing to 7.7 min.", "Together these used 13 vCPU-hours."]}}